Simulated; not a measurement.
{"formula": "BaSrTi2N4", "space_group": "P4mm", "property": "infrared spectrum", "method": {"name": "r²SCAN, from the harmonic vibrations at Γ and the Born charges", "program": "dft", "known_error": "In our tests of r²SCAN on 200 measured infrared and Raman lines of 41 crystals, half of the frequencies were within 1.6% and nine in ten within 7%, soft ones worst, but no intensity was compared with a measurement."}, "notes": ["By symmetry, the optical modes are B1, seen in Raman spectra alone; and 6A1 + 7E, seen in both Raman and infrared spectra.", "Only a few kinds of bond are examined in naming a mode's motion, so it may also stretch others.", "The lines are at their harmonic, transverse frequencies. Stability away from Γ wasn't calculated. Intensities are areas, averaged over directions and for a mole of the formula as it's written. A relative one has the largest as 100, and is null where symmetry forbids the line. Brackets give the direction of the field that is absorbed. Only the main shares of the kinetic energy are given.", "The remaining notes are on the crystal's structure and ground state.", "The gap in r²SCAN is typically 20 to 30% too narrow, by our tests."], "values": {"infrared_active_lines": 13, "strongest_line_cm-1": 391, "its_intensity_km_per_mol": 10176, "total_intensity_km_per_mol": 14743, "highest_polar_longitudinal_frequency_cm-1": 836, "lines": [{"frequency_cm-1": 95, "symmetry": "E (⊥ c)", "relative_intensity": 0, "raman_active": true, "kinetic_energy": "Sr 52%, Ba 43%"}, {"frequency_cm-1": 124, "symmetry": "E (⊥ c)", "relative_intensity": 7, "raman_active": true, "kinetic_energy": "Ti 36%, N 24%, Sr 23%"}, {"frequency_cm-1": 128, "symmetry": "A1 (∥ c)", "relative_intensity": 4, "raman_active": true, "kinetic_energy": "Sr 57%, N 23%, Ti 20%"}, {"frequency_cm-1": 140, "symmetry": "A1 (∥ c)", "relative_intensity": 1, "raman_active": true, "kinetic_energy": "Ba 63%, Sr 19%"}, {"frequency_cm-1": 232, "symmetry": "E (⊥ c)", "relative_intensity": 0, "raman_active": true, "kinetic_energy": "N 61%, Ti 35%"}, {"frequency_cm-1": 298, "symmetry": "E (⊥ c)", "relative_intensity": 0, "raman_active": true, "kinetic_energy": "N 86%"}, {"frequency_cm-1": 306, "symmetry": "A1 (∥ c)", "relative_intensity": 0, "raman_active": true, "kinetic_energy": "Ti 78%, N 22%"}, {"frequency_cm-1": 315, "symmetry": "B1", "relative_intensity": null, "raman_active": true, "kinetic_energy": "N 100%"}, {"frequency_cm-1": 357, "symmetry": "E (⊥ c)", "relative_intensity": 0, "raman_active": true, "kinetic_energy": "Ti 52%, N 48%"}, {"frequency_cm-1": 391, "symmetry": "E (⊥ c)", "relative_intensity": 100, "raman_active": true, "kinetic_energy": "N 65%, Ti 35%", "motion": "stretches Ti–N"}, {"frequency_cm-1": 534, "symmetry": "A1 (∥ c)", "relative_intensity": 0, "raman_active": true, "kinetic_energy": "N 78%, Ti 21%"}, {"frequency_cm-1": 615, "symmetry": "E (⊥ c)", "relative_intensity": 0, "raman_active": true, "kinetic_energy": "N 100%", "motion": "stretches Ti–N"}, {"frequency_cm-1": 698, "symmetry": "A1 (∥ c)", "relative_intensity": 31, "raman_active": true, "kinetic_energy": "N 75%, Ti 25%", "motion": "stretches Ti–N"}, {"frequency_cm-1": 808, "symmetry": "A1 (∥ c)", "relative_intensity": 0, "raman_active": true, "kinetic_energy": "N 78%, Ti 22%", "motion": "stretches Ti–N"}]}, "structure": {"cell": {"a": 3.935, "c": 7.887}, "sites": [["Ba", "1a", 0, 0, 0], ["Sr", "1b", 0.5, 0.5, 0.3329], ["Ti", "1a", 0, 0, 0.5777], ["Ti", "1b", 0.5, 0.5, 0.743], ["N", "1a", 0, 0, 0.3464], ["N", "1b", 0.5, 0.5, 0.973], ["N", "2c", 0.5, 0, 0.6579]], "relaxed_in": "r²SCAN", "starting_structure": "a calculated one from the Open Quantum Materials Database"}, "ground_state": {"method": "r²SCAN", "program": "dft", "energy_above_hull_meV_per_atom": 14, "magnetic_order": "none"}, "notes_on_the_results": {"notes": ["The Born charges, as means over directions and each element's atoms, are 2.89 for Ba, 2.59 for Sr, 4.26 for Ti and −3.50 for N. A line's dipole needn't follow from the mean Born charges, since their principal values run from 2.81 to 4.94 for Ti and from −5.23 to −1.54 for N."]}, "run_times": {"this_property": ["r²SCAN DFPT Γ-point phonons, permittivity and Born charges with their ground state (8 atoms, 192 k-points, further k-points of its own for the field's response): 21 s on 16 vCPUs (AMD EPYC)."]}}